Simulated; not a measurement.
{"series": "Trapped holes in amorphous In–Ga–Zn oxide (In:Ga:Zn = 4:1:1)", "what_changes": "the site", "about": "These values are gathered from the members' own records, and the series may have further members that aren't given here. A pair of members is compared in the methods that have both. The methods disagree on it if two put it in opposite orders, each by more than any stated margin, and it's otherwise too close to tell if one is within that margin. Signs are counted likewise. A percentage is null where the mean size is within the margin. Agreement between methods doesn't show that they're right.", "quantities": [{"quantity": "the level (+2/0) from the conduction edge, in eV", "methods_and_checks": ["Plane-wave PAW DFT in our DFT code, in periodic amorphous cells of about 72 metal atoms that a learned potential quenched and r²SCAN relaxed. r²SCAN found the structures, and the hybrids are single points there. DD-PBE0 has 1/ε∞ of exact exchange, and HISS is a double range-separated hybrid. Each site is an O that was chosen for having the largest share of its cell's highest filled level in r²SCAN. \"HSE06, relaxed\" is no single point, but has each structure converged again in HSE06. At each charge DFT relaxed starting structures about the site. Where a first round of those gave a form of the wanted sort, with an even number of electrons, a learned potential proposed more. The lowest form of that sort was taken, which needn't be the lowest in the cell. Where hops were searched, it then settled, step by step, into any lower minimum that it reaches with its charge kept, either over less than 0.2 eV or, if that minimum is no hop away, by a way no higher than its lowest hop. The film wasn't annealed about it. No atom comes or goes, and charge 0 is the perfect film. At +2 two O are bonded, as a peroxide. The first starts lay within about 3.5 Å of the chosen O, and were followed wherever they relaxed to. At +1 one hole is trapped, within 4.2 Å of the chosen O, and may lie on other atoms. A single hole counts as trapped if two atoms have at least 0.45 of its spin in r²SCAN, by Hirshfeld's moments. r²SCAN tends to spread a hole, and to distort the film too little about it. It may find none where a hybrid would, and the hybrids' single points may bind one too weakly. That, or a missed form, would make the correlation energy U too low. So a hole was also relaxed in HSE06 directly, with the metals pushed back from one O near the defect, and the spin set there. It began from r²SCAN's lowest minimum, or from the form with no hole, and r²SCAN's starts may include its result. In \"HSE06, relaxed\", levels and comparisons between sites take the lower of the two forms, unless that hole went over 4.2 Å away. Where it's over 0.1 eV the lower, those comparisons leave out the other methods' values that involve this charge, as a film's means always do. They leave out those values in every method where HSE06's hole didn't stay at the defect, and r²SCAN's lies over 0.2 eV above one that spread or went elsewhere. A formation energy has the Fermi level at the same method's conduction edge and has Kumagai and Oba's correction for a charge's images. A level (q/q′) is the Fermi level at which those charges' lowest forms tie. Unless they say otherwise, levels are counted from the same method's conduction edge in the perfect cell, with its atoms at rest, so a positive one is in the band. The valence edge is that cell's highest filled level, and a level under it means that the holes would rather be in the band. Two charges' forms may lie at different places, and what is calculated from both then includes the energy of that move. A site that has no such form, as one that traps nothing, has no value. At 30 sites of ten such defects in three compositions, r²SCAN's search was repeated with up to twice the starts and other random shakes. Of their 55 forms, 51 kept their energy within 0.05 eV. The other four differed by 0.3 to 0.5 eV (20 to 35% of r²SCAN's mean gap), two each way, so a search can miss a lower form. In cells four times as large, relaxed again in r²SCAN at the lower cutoff and with no new search, 55 formation energies moved by 0.13 eV, and 39 levels by 0.12 (root mean squares; both about 9% of that gap). Those of charged added O, of two holes and of two trapped electrons moved by up to 0.5. One lone hole spread further there. At the same structures, 16 r²SCAN levels differed in VASP by 0.04 eV, and 47 formation energies by 0.08 (root mean squares; 3 and 6% of that gap). From each method's conduction edge, 27 two-electron levels of added O, and of N, F or Cl in an O's place, lay on average 0.60 eV higher in r²SCAN than in the RPA with G₀W₀'s edge, and 0.42 higher in HSE06 (20 and 14% of G₀W₀'s gap). DD-PBE0's and HISS's differed from the RPA's by 2 and 4% of it (root mean squares). No energy or level of this defect in an amorphous film was compared with a measurement, so those and their trends with composition are unchecked. We found no sound measured energy of a peroxide of In, Ga or Zn. In crystals, the enthalpies of making Li₂O₂, SrO₂ and BaO₂ from their metals' oxides and O₂ were compared with measured ones, at 298 K and with r²SCAN's harmonic modes. HSE06's were too high by 0.29 eV for each added O (a root mean square; 49% of their size), which misses our bar of 0.2 eV, DD-PBE0's by 49%, HISS's by 41% and r²SCAN's by 27%. HSE06's changes between metals were off by 17% of the measured changes, within our bar of 50%. In crystalline β-Ga₂O₃ a spin resonance is put down to a hole that traps itself on one O, though that is disputed. r²SCAN's search found none there, which is a miss. HSE06's direct relaxation was added after that, and so doesn't count, but traps one, with its level 0.14 eV (3% of the gap) over the valence edge. HSE06's gap of amorphous InGaZnO₄ is 21% under measured ones, and DD-PBE0's and HISS's are 8 to 9% over."], "members": [{"member": "cell 1, site 164", "r²SCAN": -1.05, "HSE06": -1.25, "DD-PBE0": -1.59, "HISS": -1.8, "HSE06, relaxed": -1.29}, {"member": "cell 2, site 143", "r²SCAN": -1.16, "HSE06": -1.31, "DD-PBE0": -1.65, "HISS": -1.78, "HSE06, relaxed": -1.34}, {"member": "cell 3, site 148", "r²SCAN": -1.18, "HSE06": -1.27, "DD-PBE0": -1.6, "HISS": -1.66, "HSE06, relaxed": -1.3}, {"member": "cell 4, site 114", "r²SCAN": -1.19, "HSE06": -1.32, "DD-PBE0": -1.66, "HISS": -1.81, "HSE06, relaxed": -1.35}, {"member": "cell 5, site 107", "r²SCAN": -1.1, "HSE06": -1.22, "DD-PBE0": -1.55, "HISS": -1.65, "HSE06, relaxed": -1.23}, {"member": "cell 6, site 152", "r²SCAN": -1.11, "HSE06": -1.26, "DD-PBE0": -1.59, "HISS": -1.72, "HSE06, relaxed": -1.32}, {"member": "cell 7, site 74", "note": "Its defect led to a lower form of the cell.", "r²SCAN": -1.0, "HSE06": -1.08, "DD-PBE0": -1.41, "HISS": -1.47, "HSE06, relaxed": -1.14}], "agreement": {"margin": 0.05, "all methods": {"on_each_member's_sign": {"agree": 7, "disagree": 0}, "on_each_pair's_order": {"agree": 7, "disagree": 3, "too_close_to_tell": 11}}, "HSE06 against r²SCAN": {"on_each_member's_sign": {"agree": 7, "disagree": 0}, "on_each_pair's_order": {"agree": 10, "disagree": 0, "too_close_to_tell": 11}, "mean_difference": -0.131, "mean_absolute_difference_as_percent_of_the_mean_size": 11.8, "mean_absolute_difference_in_changes_between_members_as_percent_of_their_mean_size": 57.3}, "DD-PBE0 against r²SCAN": {"on_each_member's_sign": {"agree": 7, "disagree": 0}, "on_each_pair's_order": {"agree": 10, "disagree": 0, "too_close_to_tell": 11}, "mean_difference": -0.466, "mean_absolute_difference_as_percent_of_the_mean_size": 41.8, "mean_absolute_difference_in_changes_between_members_as_percent_of_their_mean_size": 62.9}, "HISS against r²SCAN": {"on_each_member's_sign": {"agree": 7, "disagree": 0}, "on_each_pair's_order": {"agree": 8, "disagree": 3, "too_close_to_tell": 10}, "mean_difference": -0.586, "mean_absolute_difference_as_percent_of_the_mean_size": 52.6, "mean_absolute_difference_in_changes_between_members_as_percent_of_their_mean_size": 133.7}, "HSE06, relaxed against r²SCAN": {"on_each_member's_sign": {"agree": 7, "disagree": 0}, "on_each_pair's_order": {"agree": 9, "disagree": 0, "too_close_to_tell": 12}, "mean_difference": -0.169, "mean_absolute_difference_as_percent_of_the_mean_size": 15.1, "mean_absolute_difference_in_changes_between_members_as_percent_of_their_mean_size": 62.9}}}, {"quantity": "the level (+2/+1) from the conduction edge, in eV", "methods_and_checks": ["Plane-wave PAW DFT in our DFT code, in periodic amorphous cells of about 72 metal atoms that a learned potential quenched and r²SCAN relaxed. r²SCAN found the structures, and the hybrids are single points there. DD-PBE0 has 1/ε∞ of exact exchange, and HISS is a double range-separated hybrid. Each site is an O that was chosen for having the largest share of its cell's highest filled level in r²SCAN. \"HSE06, relaxed\" is no single point, but has each structure converged again in HSE06. At each charge DFT relaxed starting structures about the site. Where a first round of those gave a form of the wanted sort, with an even number of electrons, a learned potential proposed more. The lowest form of that sort was taken, which needn't be the lowest in the cell. Where hops were searched, it then settled, step by step, into any lower minimum that it reaches with its charge kept, either over less than 0.2 eV or, if that minimum is no hop away, by a way no higher than its lowest hop. The film wasn't annealed about it. No atom comes or goes, and charge 0 is the perfect film. At +2 two O are bonded, as a peroxide. The first starts lay within about 3.5 Å of the chosen O, and were followed wherever they relaxed to. At +1 one hole is trapped, within 4.2 Å of the chosen O, and may lie on other atoms. A single hole counts as trapped if two atoms have at least 0.45 of its spin in r²SCAN, by Hirshfeld's moments. r²SCAN tends to spread a hole, and to distort the film too little about it. It may find none where a hybrid would, and the hybrids' single points may bind one too weakly. That, or a missed form, would make the correlation energy U too low. So a hole was also relaxed in HSE06 directly, with the metals pushed back from one O near the defect, and the spin set there. It began from r²SCAN's lowest minimum, or from the form with no hole, and r²SCAN's starts may include its result. In \"HSE06, relaxed\", levels and comparisons between sites take the lower of the two forms, unless that hole went over 4.2 Å away. Where it's over 0.1 eV the lower, those comparisons leave out the other methods' values that involve this charge, as a film's means always do. They leave out those values in every method where HSE06's hole didn't stay at the defect, and r²SCAN's lies over 0.2 eV above one that spread or went elsewhere. A formation energy has the Fermi level at the same method's conduction edge and has Kumagai and Oba's correction for a charge's images. A level (q/q′) is the Fermi level at which those charges' lowest forms tie. Unless they say otherwise, levels are counted from the same method's conduction edge in the perfect cell, with its atoms at rest, so a positive one is in the band. The valence edge is that cell's highest filled level, and a level under it means that the holes would rather be in the band. Two charges' forms may lie at different places, and what is calculated from both then includes the energy of that move. A site that has no such form, as one that traps nothing, has no value. At 30 sites of ten such defects in three compositions, r²SCAN's search was repeated with up to twice the starts and other random shakes. Of their 55 forms, 51 kept their energy within 0.05 eV. The other four differed by 0.3 to 0.5 eV (20 to 35% of r²SCAN's mean gap), two each way, so a search can miss a lower form. In cells four times as large, relaxed again in r²SCAN at the lower cutoff and with no new search, 55 formation energies moved by 0.13 eV, and 39 levels by 0.12 (root mean squares; both about 9% of that gap). Those of charged added O, of two holes and of two trapped electrons moved by up to 0.5. One lone hole spread further there. At the same structures, 16 r²SCAN levels differed in VASP by 0.04 eV, and 47 formation energies by 0.08 (root mean squares; 3 and 6% of that gap). From each method's conduction edge, 27 two-electron levels of added O, and of N, F or Cl in an O's place, lay on average 0.60 eV higher in r²SCAN than in the RPA with G₀W₀'s edge, and 0.42 higher in HSE06 (20 and 14% of G₀W₀'s gap). DD-PBE0's and HISS's differed from the RPA's by 2 and 4% of it (root mean squares). No energy or level of this defect in an amorphous film was compared with a measurement, so those and their trends with composition are unchecked. We found no sound measured energy of a peroxide of In, Ga or Zn. In crystals, the enthalpies of making Li₂O₂, SrO₂ and BaO₂ from their metals' oxides and O₂ were compared with measured ones, at 298 K and with r²SCAN's harmonic modes. HSE06's were too high by 0.29 eV for each added O (a root mean square; 49% of their size), which misses our bar of 0.2 eV, DD-PBE0's by 49%, HISS's by 41% and r²SCAN's by 27%. HSE06's changes between metals were off by 17% of the measured changes, within our bar of 50%. In crystalline β-Ga₂O₃ a spin resonance is put down to a hole that traps itself on one O, though that is disputed. r²SCAN's search found none there, which is a miss. HSE06's direct relaxation was added after that, and so doesn't count, but traps one, with its level 0.14 eV (3% of the gap) over the valence edge. HSE06's gap of amorphous InGaZnO₄ is 21% under measured ones, and DD-PBE0's and HISS's are 8 to 9% over."], "members": [{"member": "cell 1, site 164", "note": "Its charges' forms lie 2.6 Å apart.", "HSE06, relaxed": -0.76}, {"member": "cell 2, site 143", "note": "Its charges' forms lie 2.9 Å apart.", "r²SCAN": -0.99, "HSE06": -0.77, "DD-PBE0": -1.09, "HISS": -1.12, "HSE06, relaxed": -0.87}, {"member": "cell 3, site 148", "r²SCAN": -1.06, "HSE06": -0.85, "DD-PBE0": -1.18, "HISS": -1.27, "HSE06, relaxed": -0.99}, {"member": "cell 4, site 114", "r²SCAN": -1.24, "HSE06": -1.22, "DD-PBE0": -1.56, "HISS": -1.77, "HSE06, relaxed": -1.27}, {"member": "cell 5, site 107", "note": "Its charges' forms lie 2.9 Å apart.", "r²SCAN": -0.88, "HSE06": -0.45, "DD-PBE0": -0.75, "HISS": -0.68, "HSE06, relaxed": -0.78}, {"member": "cell 6, site 152", "r²SCAN": -1.09, "HSE06": -0.96, "DD-PBE0": -1.27, "HISS": -1.32, "HSE06, relaxed": -1.05}, {"member": "cell 7, site 74", "note": "Its defect led to a lower form of the cell. Its charges' forms lie 5.6 Å apart.", "r²SCAN": -0.78, "HSE06": -0.57, "DD-PBE0": -0.88, "HISS": -0.77, "HSE06, relaxed": -0.62}], "agreement": {"margin": 0.05, "all methods": {"on_each_member's_sign": {"agree": 6, "disagree": 0}, "on_each_pair's_order": {"agree": 13, "disagree": 1, "too_close_to_tell": 1}}, "r²SCAN against HSE06, relaxed": {"on_each_member's_sign": {"agree": 6, "disagree": 0}, "on_each_pair's_order": {"agree": 14, "disagree": 0, "too_close_to_tell": 1}, "mean_difference": -0.0767, "mean_absolute_difference_as_percent_of_the_mean_size": 9.3, "mean_absolute_difference_in_changes_between_members_as_percent_of_their_mean_size": 29.2}, "HSE06 against HSE06, relaxed": {"on_each_member's_sign": {"agree": 6, "disagree": 0}, "on_each_pair's_order": {"agree": 14, "disagree": 1}, "mean_difference": 0.127, "mean_absolute_difference_as_percent_of_the_mean_size": 13.6, "mean_absolute_difference_in_changes_between_members_as_percent_of_their_mean_size": 40.2}, "DD-PBE0 against HSE06, relaxed": {"on_each_member's_sign": {"agree": 6, "disagree": 0}, "on_each_pair's_order": {"agree": 14, "disagree": 1}, "mean_difference": -0.192, "mean_absolute_difference_as_percent_of_the_mean_size": 21.7, "mean_absolute_difference_in_changes_between_members_as_percent_of_their_mean_size": 43.3}, "HISS against HSE06, relaxed": {"on_each_member's_sign": {"agree": 6, "disagree": 0}, "on_each_pair's_order": {"agree": 13, "disagree": 1, "too_close_to_tell": 1}, "mean_difference": -0.225, "mean_absolute_difference_as_percent_of_the_mean_size": 27.8, "mean_absolute_difference_in_changes_between_members_as_percent_of_their_mean_size": 81.6}}}, {"quantity": "the level (+1/0) from the conduction edge, in eV", "methods_and_checks": ["Plane-wave PAW DFT in our DFT code, in periodic amorphous cells of about 72 metal atoms that a learned potential quenched and r²SCAN relaxed. r²SCAN found the structures, and the hybrids are single points there. DD-PBE0 has 1/ε∞ of exact exchange, and HISS is a double range-separated hybrid. Each site is an O that was chosen for having the largest share of its cell's highest filled level in r²SCAN. \"HSE06, relaxed\" is no single point, but has each structure converged again in HSE06. At each charge DFT relaxed starting structures about the site. Where a first round of those gave a form of the wanted sort, with an even number of electrons, a learned potential proposed more. The lowest form of that sort was taken, which needn't be the lowest in the cell. Where hops were searched, it then settled, step by step, into any lower minimum that it reaches with its charge kept, either over less than 0.2 eV or, if that minimum is no hop away, by a way no higher than its lowest hop. The film wasn't annealed about it. No atom comes or goes, and charge 0 is the perfect film. At +2 two O are bonded, as a peroxide. The first starts lay within about 3.5 Å of the chosen O, and were followed wherever they relaxed to. At +1 one hole is trapped, within 4.2 Å of the chosen O, and may lie on other atoms. A single hole counts as trapped if two atoms have at least 0.45 of its spin in r²SCAN, by Hirshfeld's moments. r²SCAN tends to spread a hole, and to distort the film too little about it. It may find none where a hybrid would, and the hybrids' single points may bind one too weakly. That, or a missed form, would make the correlation energy U too low. So a hole was also relaxed in HSE06 directly, with the metals pushed back from one O near the defect, and the spin set there. It began from r²SCAN's lowest minimum, or from the form with no hole, and r²SCAN's starts may include its result. In \"HSE06, relaxed\", levels and comparisons between sites take the lower of the two forms, unless that hole went over 4.2 Å away. Where it's over 0.1 eV the lower, those comparisons leave out the other methods' values that involve this charge, as a film's means always do. They leave out those values in every method where HSE06's hole didn't stay at the defect, and r²SCAN's lies over 0.2 eV above one that spread or went elsewhere. A formation energy has the Fermi level at the same method's conduction edge and has Kumagai and Oba's correction for a charge's images. A level (q/q′) is the Fermi level at which those charges' lowest forms tie. Unless they say otherwise, levels are counted from the same method's conduction edge in the perfect cell, with its atoms at rest, so a positive one is in the band. The valence edge is that cell's highest filled level, and a level under it means that the holes would rather be in the band. Two charges' forms may lie at different places, and what is calculated from both then includes the energy of that move. A site that has no such form, as one that traps nothing, has no value. At 30 sites of ten such defects in three compositions, r²SCAN's search was repeated with up to twice the starts and other random shakes. Of their 55 forms, 51 kept their energy within 0.05 eV. The other four differed by 0.3 to 0.5 eV (20 to 35% of r²SCAN's mean gap), two each way, so a search can miss a lower form. In cells four times as large, relaxed again in r²SCAN at the lower cutoff and with no new search, 55 formation energies moved by 0.13 eV, and 39 levels by 0.12 (root mean squares; both about 9% of that gap). Those of charged added O, of two holes and of two trapped electrons moved by up to 0.5. One lone hole spread further there. At the same structures, 16 r²SCAN levels differed in VASP by 0.04 eV, and 47 formation energies by 0.08 (root mean squares; 3 and 6% of that gap). From each method's conduction edge, 27 two-electron levels of added O, and of N, F or Cl in an O's place, lay on average 0.60 eV higher in r²SCAN than in the RPA with G₀W₀'s edge, and 0.42 higher in HSE06 (20 and 14% of G₀W₀'s gap). DD-PBE0's and HISS's differed from the RPA's by 2 and 4% of it (root mean squares). No energy or level of this defect in an amorphous film was compared with a measurement, so those and their trends with composition are unchecked. We found no sound measured energy of a peroxide of In, Ga or Zn. In crystals, the enthalpies of making Li₂O₂, SrO₂ and BaO₂ from their metals' oxides and O₂ were compared with measured ones, at 298 K and with r²SCAN's harmonic modes. HSE06's were too high by 0.29 eV for each added O (a root mean square; 49% of their size), which misses our bar of 0.2 eV, DD-PBE0's by 49%, HISS's by 41% and r²SCAN's by 27%. HSE06's changes between metals were off by 17% of the measured changes, within our bar of 50%. In crystalline β-Ga₂O₃ a spin resonance is put down to a hole that traps itself on one O, though that is disputed. r²SCAN's search found none there, which is a miss. HSE06's direct relaxation was added after that, and so doesn't count, but traps one, with its level 0.14 eV (3% of the gap) over the valence edge. HSE06's gap of amorphous InGaZnO₄ is 21% under measured ones, and DD-PBE0's and HISS's are 8 to 9% over."], "members": [{"member": "cell 1, site 164", "HSE06, relaxed": -1.83}, {"member": "cell 2, site 143", "r²SCAN": -1.32, "HSE06": -1.85, "DD-PBE0": -2.21, "HISS": -2.45, "HSE06, relaxed": -1.81}, {"member": "cell 3, site 148", "r²SCAN": -1.29, "HSE06": -1.68, "DD-PBE0": -2.01, "HISS": -2.05, "HSE06, relaxed": -1.6}, {"member": "cell 4, site 114", "r²SCAN": -1.14, "HSE06": -1.42, "DD-PBE0": -1.75, "HISS": -1.84, "HSE06, relaxed": -1.44}, {"member": "cell 5, site 107", "r²SCAN": -1.33, "HSE06": -1.99, "DD-PBE0": -2.35, "HISS": -2.62, "HSE06, relaxed": -1.69}, {"member": "cell 6, site 152", "r²SCAN": -1.13, "HSE06": -1.57, "DD-PBE0": -1.92, "HISS": -2.11, "HSE06, relaxed": -1.59}, {"member": "cell 7, site 74", "note": "Its defect led to a lower form of the cell.", "r²SCAN": -1.21, "HSE06": -1.6, "DD-PBE0": -1.94, "HISS": -2.17, "HSE06, relaxed": -1.65}], "agreement": {"margin": 0.05, "all methods": {"on_each_member's_sign": {"agree": 6, "disagree": 0}, "on_each_pair's_order": {"agree": 7, "disagree": 3, "too_close_to_tell": 5}}, "r²SCAN against HSE06, relaxed": {"on_each_member's_sign": {"agree": 6, "disagree": 0}, "on_each_pair's_order": {"agree": 8, "disagree": 0, "too_close_to_tell": 7}, "mean_difference": 0.393, "mean_absolute_difference_as_percent_of_the_mean_size": 24.1, "mean_absolute_difference_in_changes_between_members_as_percent_of_their_mean_size": 67.3}, "HSE06 against HSE06, relaxed": {"on_each_member's_sign": {"agree": 6, "disagree": 0}, "on_each_pair's_order": {"agree": 10, "disagree": 1, "too_close_to_tell": 4}, "mean_difference": -0.055, "mean_absolute_difference_as_percent_of_the_mean_size": 5.2, "mean_absolute_difference_in_changes_between_members_as_percent_of_their_mean_size": 95.9}, "DD-PBE0 against HSE06, relaxed": {"on_each_member's_sign": {"agree": 6, "disagree": 0}, "on_each_pair's_order": {"agree": 10, "disagree": 1, "too_close_to_tell": 4}, "mean_difference": -0.4, "mean_absolute_difference_as_percent_of_the_mean_size": 24.5, "mean_absolute_difference_in_changes_between_members_as_percent_of_their_mean_size": 100.9}, "HISS against HSE06, relaxed": {"on_each_member's_sign": {"agree": 6, "disagree": 0}, "on_each_pair's_order": {"agree": 11, "disagree": 1, "too_close_to_tell": 3}, "mean_difference": -0.577, "mean_absolute_difference_as_percent_of_the_mean_size": 35.4, "mean_absolute_difference_in_changes_between_members_as_percent_of_their_mean_size": 146.4}}}, {"quantity": "the level (+2/0) over the valence edge, in eV", "methods_and_checks": ["Plane-wave PAW DFT in our DFT code, in periodic amorphous cells of about 72 metal atoms that a learned potential quenched and r²SCAN relaxed. r²SCAN found the structures, and the hybrids are single points there. DD-PBE0 has 1/ε∞ of exact exchange, and HISS is a double range-separated hybrid. Each site is an O that was chosen for having the largest share of its cell's highest filled level in r²SCAN. \"HSE06, relaxed\" is no single point, but has each structure converged again in HSE06. At each charge DFT relaxed starting structures about the site. Where a first round of those gave a form of the wanted sort, with an even number of electrons, a learned potential proposed more. The lowest form of that sort was taken, which needn't be the lowest in the cell. Where hops were searched, it then settled, step by step, into any lower minimum that it reaches with its charge kept, either over less than 0.2 eV or, if that minimum is no hop away, by a way no higher than its lowest hop. The film wasn't annealed about it. No atom comes or goes, and charge 0 is the perfect film. At +2 two O are bonded, as a peroxide. The first starts lay within about 3.5 Å of the chosen O, and were followed wherever they relaxed to. At +1 one hole is trapped, within 4.2 Å of the chosen O, and may lie on other atoms. A single hole counts as trapped if two atoms have at least 0.45 of its spin in r²SCAN, by Hirshfeld's moments. r²SCAN tends to spread a hole, and to distort the film too little about it. It may find none where a hybrid would, and the hybrids' single points may bind one too weakly. That, or a missed form, would make the correlation energy U too low. So a hole was also relaxed in HSE06 directly, with the metals pushed back from one O near the defect, and the spin set there. It began from r²SCAN's lowest minimum, or from the form with no hole, and r²SCAN's starts may include its result. In \"HSE06, relaxed\", levels and comparisons between sites take the lower of the two forms, unless that hole went over 4.2 Å away. Where it's over 0.1 eV the lower, those comparisons leave out the other methods' values that involve this charge, as a film's means always do. They leave out those values in every method where HSE06's hole didn't stay at the defect, and r²SCAN's lies over 0.2 eV above one that spread or went elsewhere. A formation energy has the Fermi level at the same method's conduction edge and has Kumagai and Oba's correction for a charge's images. A level (q/q′) is the Fermi level at which those charges' lowest forms tie. Unless they say otherwise, levels are counted from the same method's conduction edge in the perfect cell, with its atoms at rest, so a positive one is in the band. The valence edge is that cell's highest filled level, and a level under it means that the holes would rather be in the band. Two charges' forms may lie at different places, and what is calculated from both then includes the energy of that move. A site that has no such form, as one that traps nothing, has no value. At 30 sites of ten such defects in three compositions, r²SCAN's search was repeated with up to twice the starts and other random shakes. Of their 55 forms, 51 kept their energy within 0.05 eV. The other four differed by 0.3 to 0.5 eV (20 to 35% of r²SCAN's mean gap), two each way, so a search can miss a lower form. In cells four times as large, relaxed again in r²SCAN at the lower cutoff and with no new search, 55 formation energies moved by 0.13 eV, and 39 levels by 0.12 (root mean squares; both about 9% of that gap). Those of charged added O, of two holes and of two trapped electrons moved by up to 0.5. One lone hole spread further there. At the same structures, 16 r²SCAN levels differed in VASP by 0.04 eV, and 47 formation energies by 0.08 (root mean squares; 3 and 6% of that gap). From each method's conduction edge, 27 two-electron levels of added O, and of N, F or Cl in an O's place, lay on average 0.60 eV higher in r²SCAN than in the RPA with G₀W₀'s edge, and 0.42 higher in HSE06 (20 and 14% of G₀W₀'s gap). DD-PBE0's and HISS's differed from the RPA's by 2 and 4% of it (root mean squares). No energy or level of this defect in an amorphous film was compared with a measurement, so those and their trends with composition are unchecked. We found no sound measured energy of a peroxide of In, Ga or Zn. In crystals, the enthalpies of making Li₂O₂, SrO₂ and BaO₂ from their metals' oxides and O₂ were compared with measured ones, at 298 K and with r²SCAN's harmonic modes. HSE06's were too high by 0.29 eV for each added O (a root mean square; 49% of their size), which misses our bar of 0.2 eV, DD-PBE0's by 49%, HISS's by 41% and r²SCAN's by 27%. HSE06's changes between metals were off by 17% of the measured changes, within our bar of 50%. In crystalline β-Ga₂O₃ a spin resonance is put down to a hole that traps itself on one O, though that is disputed. r²SCAN's search found none there, which is a miss. HSE06's direct relaxation was added after that, and so doesn't count, but traps one, with its level 0.14 eV (3% of the gap) over the valence edge. HSE06's gap of amorphous InGaZnO₄ is 21% under measured ones, and DD-PBE0's and HISS's are 8 to 9% over."], "members": [{"member": "cell 1, site 164", "r²SCAN": 0.02, "HSE06": 0.86, "DD-PBE0": 1.27, "HISS": 1.18, "HSE06, relaxed": 0.9}, {"member": "cell 2, site 143", "r²SCAN": 0.0, "HSE06": 0.89, "DD-PBE0": 1.31, "HISS": 1.31, "HSE06, relaxed": 0.93}, {"member": "cell 3, site 148", "r²SCAN": 0.16, "HSE06": 1.1, "DD-PBE0": 1.52, "HISS": 1.6, "HSE06, relaxed": 1.13}, {"member": "cell 4, site 114", "r²SCAN": 0.09, "HSE06": 0.97, "DD-PBE0": 1.39, "HISS": 1.4, "HSE06, relaxed": 1.0}, {"member": "cell 5, site 107", "r²SCAN": 0.12, "HSE06": 1.01, "DD-PBE0": 1.43, "HISS": 1.46, "HSE06, relaxed": 1.07}, {"member": "cell 6, site 152", "r²SCAN": 0.0, "HSE06": 0.89, "DD-PBE0": 1.31, "HISS": 1.38, "HSE06, relaxed": 0.9}, {"member": "cell 7, site 74", "note": "Its defect led to a lower form of the cell.", "r²SCAN": 0.06, "HSE06": 1.02, "DD-PBE0": 1.44, "HISS": 1.51, "HSE06, relaxed": 1.07}], "agreement": {"margin": 0.05, "all methods": {"on_each_member's_sign": {"agree": 4, "disagree": 0, "too_close_to_tell": 3}, "on_each_pair's_order": {"agree": 12, "disagree": 0, "too_close_to_tell": 9}}, "HSE06 against r²SCAN": {"on_each_member's_sign": {"agree": 4, "disagree": 0, "too_close_to_tell": 3}, "on_each_pair's_order": {"agree": 13, "disagree": 0, "too_close_to_tell": 8}, "mean_difference": 0.899, "mean_absolute_difference_as_percent_of_the_mean_size": 1397.8, "mean_absolute_difference_in_changes_between_members_as_percent_of_their_mean_size": 60.8}, "DD-PBE0 against r²SCAN": {"on_each_member's_sign": {"agree": 4, "disagree": 0, "too_close_to_tell": 3}, "on_each_pair's_order": {"agree": 13, "disagree": 0, "too_close_to_tell": 8}, "mean_difference": 1.32, "mean_absolute_difference_as_percent_of_the_mean_size": 2048.9, "mean_absolute_difference_in_changes_between_members_as_percent_of_their_mean_size": 64.6}, "HISS against r²SCAN": {"on_each_member's_sign": {"agree": 4, "disagree": 0, "too_close_to_tell": 3}, "on_each_pair's_order": {"agree": 12, "disagree": 0, "too_close_to_tell": 9}, "mean_difference": 1.34, "mean_absolute_difference_as_percent_of_the_mean_size": 2086.7, "mean_absolute_difference_in_changes_between_members_as_percent_of_their_mean_size": 151.9}, "HSE06, relaxed against r²SCAN": {"on_each_member's_sign": {"agree": 4, "disagree": 0, "too_close_to_tell": 3}, "on_each_pair's_order": {"agree": 13, "disagree": 0, "too_close_to_tell": 8}, "mean_difference": 0.936, "mean_absolute_difference_as_percent_of_the_mean_size": 1455.6, "mean_absolute_difference_in_changes_between_members_as_percent_of_their_mean_size": 72.2}}}, {"quantity": "the level (+2/+1) over the valence edge, in eV", "methods_and_checks": ["Plane-wave PAW DFT in our DFT code, in periodic amorphous cells of about 72 metal atoms that a learned potential quenched and r²SCAN relaxed. r²SCAN found the structures, and the hybrids are single points there. DD-PBE0 has 1/ε∞ of exact exchange, and HISS is a double range-separated hybrid. Each site is an O that was chosen for having the largest share of its cell's highest filled level in r²SCAN. \"HSE06, relaxed\" is no single point, but has each structure converged again in HSE06. At each charge DFT relaxed starting structures about the site. Where a first round of those gave a form of the wanted sort, with an even number of electrons, a learned potential proposed more. The lowest form of that sort was taken, which needn't be the lowest in the cell. Where hops were searched, it then settled, step by step, into any lower minimum that it reaches with its charge kept, either over less than 0.2 eV or, if that minimum is no hop away, by a way no higher than its lowest hop. The film wasn't annealed about it. No atom comes or goes, and charge 0 is the perfect film. At +2 two O are bonded, as a peroxide. The first starts lay within about 3.5 Å of the chosen O, and were followed wherever they relaxed to. At +1 one hole is trapped, within 4.2 Å of the chosen O, and may lie on other atoms. A single hole counts as trapped if two atoms have at least 0.45 of its spin in r²SCAN, by Hirshfeld's moments. r²SCAN tends to spread a hole, and to distort the film too little about it. It may find none where a hybrid would, and the hybrids' single points may bind one too weakly. That, or a missed form, would make the correlation energy U too low. So a hole was also relaxed in HSE06 directly, with the metals pushed back from one O near the defect, and the spin set there. It began from r²SCAN's lowest minimum, or from the form with no hole, and r²SCAN's starts may include its result. In \"HSE06, relaxed\", levels and comparisons between sites take the lower of the two forms, unless that hole went over 4.2 Å away. Where it's over 0.1 eV the lower, those comparisons leave out the other methods' values that involve this charge, as a film's means always do. They leave out those values in every method where HSE06's hole didn't stay at the defect, and r²SCAN's lies over 0.2 eV above one that spread or went elsewhere. A formation energy has the Fermi level at the same method's conduction edge and has Kumagai and Oba's correction for a charge's images. A level (q/q′) is the Fermi level at which those charges' lowest forms tie. Unless they say otherwise, levels are counted from the same method's conduction edge in the perfect cell, with its atoms at rest, so a positive one is in the band. The valence edge is that cell's highest filled level, and a level under it means that the holes would rather be in the band. Two charges' forms may lie at different places, and what is calculated from both then includes the energy of that move. A site that has no such form, as one that traps nothing, has no value. At 30 sites of ten such defects in three compositions, r²SCAN's search was repeated with up to twice the starts and other random shakes. Of their 55 forms, 51 kept their energy within 0.05 eV. The other four differed by 0.3 to 0.5 eV (20 to 35% of r²SCAN's mean gap), two each way, so a search can miss a lower form. In cells four times as large, relaxed again in r²SCAN at the lower cutoff and with no new search, 55 formation energies moved by 0.13 eV, and 39 levels by 0.12 (root mean squares; both about 9% of that gap). Those of charged added O, of two holes and of two trapped electrons moved by up to 0.5. One lone hole spread further there. At the same structures, 16 r²SCAN levels differed in VASP by 0.04 eV, and 47 formation energies by 0.08 (root mean squares; 3 and 6% of that gap). From each method's conduction edge, 27 two-electron levels of added O, and of N, F or Cl in an O's place, lay on average 0.60 eV higher in r²SCAN than in the RPA with G₀W₀'s edge, and 0.42 higher in HSE06 (20 and 14% of G₀W₀'s gap). DD-PBE0's and HISS's differed from the RPA's by 2 and 4% of it (root mean squares). No energy or level of this defect in an amorphous film was compared with a measurement, so those and their trends with composition are unchecked. We found no sound measured energy of a peroxide of In, Ga or Zn. In crystals, the enthalpies of making Li₂O₂, SrO₂ and BaO₂ from their metals' oxides and O₂ were compared with measured ones, at 298 K and with r²SCAN's harmonic modes. HSE06's were too high by 0.29 eV for each added O (a root mean square; 49% of their size), which misses our bar of 0.2 eV, DD-PBE0's by 49%, HISS's by 41% and r²SCAN's by 27%. HSE06's changes between metals were off by 17% of the measured changes, within our bar of 50%. In crystalline β-Ga₂O₃ a spin resonance is put down to a hole that traps itself on one O, though that is disputed. r²SCAN's search found none there, which is a miss. HSE06's direct relaxation was added after that, and so doesn't count, but traps one, with its level 0.14 eV (3% of the gap) over the valence edge. HSE06's gap of amorphous InGaZnO₄ is 21% under measured ones, and DD-PBE0's and HISS's are 8 to 9% over."], "members": [{"member": "cell 1, site 164", "note": "Its charges' forms lie 2.6 Å apart.", "HSE06, relaxed": 1.43}, {"member": "cell 2, site 143", "note": "Its charges' forms lie 2.9 Å apart.", "r²SCAN": 0.16, "HSE06": 1.43, "DD-PBE0": 1.87, "HISS": 1.98, "HSE06, relaxed": 1.4}, {"member": "cell 3, site 148", "r²SCAN": 0.27, "HSE06": 1.51, "DD-PBE0": 1.94, "HISS": 1.99, "HSE06, relaxed": 1.44}, {"member": "cell 4, site 114", "r²SCAN": 0.04, "HSE06": 1.07, "DD-PBE0": 1.48, "HISS": 1.44, "HSE06, relaxed": 1.08}, {"member": "cell 5, site 107", "note": "Its charges' forms lie 2.9 Å apart.", "r²SCAN": 0.34, "HSE06": 1.78, "DD-PBE0": 2.23, "HISS": 2.43, "HSE06, relaxed": 1.52}, {"member": "cell 6, site 152", "r²SCAN": 0.02, "HSE06": 1.19, "DD-PBE0": 1.63, "HISS": 1.78, "HSE06, relaxed": 1.17}, {"member": "cell 7, site 74", "note": "Its defect led to a lower form of the cell. Its charges' forms lie 5.6 Å apart.", "r²SCAN": 0.28, "HSE06": 1.54, "DD-PBE0": 1.97, "HISS": 2.21, "HSE06, relaxed": 1.58}], "agreement": {"margin": 0.05, "all methods": {"on_each_member's_sign": {"agree": 4, "disagree": 0, "too_close_to_tell": 2}, "on_each_pair's_order": {"agree": 11, "disagree": 1, "too_close_to_tell": 3}}, "r²SCAN against HSE06, relaxed": {"on_each_member's_sign": {"agree": 4, "disagree": 0, "too_close_to_tell": 2}, "on_each_pair's_order": {"agree": 11, "disagree": 1, "too_close_to_tell": 3}, "mean_difference": -1.18, "mean_absolute_difference_as_percent_of_the_mean_size": 86.4, "mean_absolute_difference_in_changes_between_members_as_percent_of_their_mean_size": 44.0}, "HSE06 against HSE06, relaxed": {"on_each_member's_sign": {"agree": 6, "disagree": 0}, "on_each_pair's_order": {"agree": 12, "disagree": 1, "too_close_to_tell": 2}, "mean_difference": 0.055, "mean_absolute_difference_as_percent_of_the_mean_size": 5.3, "mean_absolute_difference_in_changes_between_members_as_percent_of_their_mean_size": 48.7}, "DD-PBE0 against HSE06, relaxed": {"on_each_member's_sign": {"agree": 6, "disagree": 0}, "on_each_pair's_order": {"agree": 12, "disagree": 1, "too_close_to_tell": 2}, "mean_difference": 0.488, "mean_absolute_difference_as_percent_of_the_mean_size": 35.8, "mean_absolute_difference_in_changes_between_members_as_percent_of_their_mean_size": 53.2}, "HISS against HSE06, relaxed": {"on_each_member's_sign": {"agree": 6, "disagree": 0}, "on_each_pair's_order": {"agree": 13, "disagree": 1, "too_close_to_tell": 1}, "mean_difference": 0.607, "mean_absolute_difference_as_percent_of_the_mean_size": 44.4, "mean_absolute_difference_in_changes_between_members_as_percent_of_their_mean_size": 84.1}}}, {"quantity": "the level (+1/0) over the valence edge, in eV", "methods_and_checks": ["Plane-wave PAW DFT in our DFT code, in periodic amorphous cells of about 72 metal atoms that a learned potential quenched and r²SCAN relaxed. r²SCAN found the structures, and the hybrids are single points there. DD-PBE0 has 1/ε∞ of exact exchange, and HISS is a double range-separated hybrid. Each site is an O that was chosen for having the largest share of its cell's highest filled level in r²SCAN. \"HSE06, relaxed\" is no single point, but has each structure converged again in HSE06. At each charge DFT relaxed starting structures about the site. Where a first round of those gave a form of the wanted sort, with an even number of electrons, a learned potential proposed more. The lowest form of that sort was taken, which needn't be the lowest in the cell. Where hops were searched, it then settled, step by step, into any lower minimum that it reaches with its charge kept, either over less than 0.2 eV or, if that minimum is no hop away, by a way no higher than its lowest hop. The film wasn't annealed about it. No atom comes or goes, and charge 0 is the perfect film. At +2 two O are bonded, as a peroxide. The first starts lay within about 3.5 Å of the chosen O, and were followed wherever they relaxed to. At +1 one hole is trapped, within 4.2 Å of the chosen O, and may lie on other atoms. A single hole counts as trapped if two atoms have at least 0.45 of its spin in r²SCAN, by Hirshfeld's moments. r²SCAN tends to spread a hole, and to distort the film too little about it. It may find none where a hybrid would, and the hybrids' single points may bind one too weakly. That, or a missed form, would make the correlation energy U too low. So a hole was also relaxed in HSE06 directly, with the metals pushed back from one O near the defect, and the spin set there. It began from r²SCAN's lowest minimum, or from the form with no hole, and r²SCAN's starts may include its result. In \"HSE06, relaxed\", levels and comparisons between sites take the lower of the two forms, unless that hole went over 4.2 Å away. Where it's over 0.1 eV the lower, those comparisons leave out the other methods' values that involve this charge, as a film's means always do. They leave out those values in every method where HSE06's hole didn't stay at the defect, and r²SCAN's lies over 0.2 eV above one that spread or went elsewhere. A formation energy has the Fermi level at the same method's conduction edge and has Kumagai and Oba's correction for a charge's images. A level (q/q′) is the Fermi level at which those charges' lowest forms tie. Unless they say otherwise, levels are counted from the same method's conduction edge in the perfect cell, with its atoms at rest, so a positive one is in the band. The valence edge is that cell's highest filled level, and a level under it means that the holes would rather be in the band. Two charges' forms may lie at different places, and what is calculated from both then includes the energy of that move. A site that has no such form, as one that traps nothing, has no value. At 30 sites of ten such defects in three compositions, r²SCAN's search was repeated with up to twice the starts and other random shakes. Of their 55 forms, 51 kept their energy within 0.05 eV. The other four differed by 0.3 to 0.5 eV (20 to 35% of r²SCAN's mean gap), two each way, so a search can miss a lower form. In cells four times as large, relaxed again in r²SCAN at the lower cutoff and with no new search, 55 formation energies moved by 0.13 eV, and 39 levels by 0.12 (root mean squares; both about 9% of that gap). Those of charged added O, of two holes and of two trapped electrons moved by up to 0.5. One lone hole spread further there. At the same structures, 16 r²SCAN levels differed in VASP by 0.04 eV, and 47 formation energies by 0.08 (root mean squares; 3 and 6% of that gap). From each method's conduction edge, 27 two-electron levels of added O, and of N, F or Cl in an O's place, lay on average 0.60 eV higher in r²SCAN than in the RPA with G₀W₀'s edge, and 0.42 higher in HSE06 (20 and 14% of G₀W₀'s gap). DD-PBE0's and HISS's differed from the RPA's by 2 and 4% of it (root mean squares). No energy or level of this defect in an amorphous film was compared with a measurement, so those and their trends with composition are unchecked. We found no sound measured energy of a peroxide of In, Ga or Zn. In crystals, the enthalpies of making Li₂O₂, SrO₂ and BaO₂ from their metals' oxides and O₂ were compared with measured ones, at 298 K and with r²SCAN's harmonic modes. HSE06's were too high by 0.29 eV for each added O (a root mean square; 49% of their size), which misses our bar of 0.2 eV, DD-PBE0's by 49%, HISS's by 41% and r²SCAN's by 27%. HSE06's changes between metals were off by 17% of the measured changes, within our bar of 50%. In crystalline β-Ga₂O₃ a spin resonance is put down to a hole that traps itself on one O, though that is disputed. r²SCAN's search found none there, which is a miss. HSE06's direct relaxation was added after that, and so doesn't count, but traps one, with its level 0.14 eV (3% of the gap) over the valence edge. HSE06's gap of amorphous InGaZnO₄ is 21% under measured ones, and DD-PBE0's and HISS's are 8 to 9% over."], "members": [{"member": "cell 1, site 164", "HSE06, relaxed": 0.37}, {"member": "cell 2, site 143", "r²SCAN": -0.17, "HSE06": 0.35, "DD-PBE0": 0.76, "HISS": 0.64, "HSE06, relaxed": 0.46}, {"member": "cell 3, site 148", "r²SCAN": 0.04, "HSE06": 0.68, "DD-PBE0": 1.11, "HISS": 1.21, "HSE06, relaxed": 0.83}, {"member": "cell 4, site 114", "r²SCAN": 0.14, "HSE06": 0.86, "DD-PBE0": 1.3, "HISS": 1.37, "HSE06, relaxed": 0.91}, {"member": "cell 5, site 107", "r²SCAN": -0.11, "HSE06": 0.24, "DD-PBE0": 0.62, "HISS": 0.49, "HSE06, relaxed": 0.61}, {"member": "cell 6, site 152", "r²SCAN": -0.02, "HSE06": 0.58, "DD-PBE0": 0.99, "HISS": 0.99, "HSE06, relaxed": 0.63}, {"member": "cell 7, site 74", "note": "Its defect led to a lower form of the cell.", "r²SCAN": -0.15, "HSE06": 0.5, "DD-PBE0": 0.92, "HISS": 0.81, "HSE06, relaxed": 0.55}], "agreement": {"margin": 0.05, "all methods": {"on_each_member's_sign": {"agree": 1, "disagree": 3, "too_close_to_tell": 2}, "on_each_pair's_order": {"agree": 11, "disagree": 2, "too_close_to_tell": 2}}, "r²SCAN against HSE06, relaxed": {"on_each_member's_sign": {"agree": 1, "disagree": 3, "too_close_to_tell": 2}, "on_each_pair's_order": {"agree": 12, "disagree": 0, "too_close_to_tell": 3}, "mean_difference": -0.71, "mean_absolute_difference_as_percent_of_the_mean_size": 106.8, "mean_absolute_difference_in_changes_between_members_as_percent_of_their_mean_size": 37.9}, "HSE06 against HSE06, relaxed": {"on_each_member's_sign": {"agree": 6, "disagree": 0}, "on_each_pair's_order": {"agree": 12, "disagree": 2, "too_close_to_tell": 1}, "mean_difference": -0.13, "mean_absolute_difference_as_percent_of_the_mean_size": 19.5, "mean_absolute_difference_in_changes_between_members_as_percent_of_their_mean_size": 63.0}, "DD-PBE0 against HSE06, relaxed": {"on_each_member's_sign": {"agree": 6, "disagree": 0}, "on_each_pair's_order": {"agree": 12, "disagree": 2, "too_close_to_tell": 1}, "mean_difference": 0.285, "mean_absolute_difference_as_percent_of_the_mean_size": 42.9, "mean_absolute_difference_in_changes_between_members_as_percent_of_their_mean_size": 71.7}, "HISS against HSE06, relaxed": {"on_each_member's_sign": {"agree": 6, "disagree": 0}, "on_each_pair's_order": {"agree": 12, "disagree": 2, "too_close_to_tell": 1}, "mean_difference": 0.253, "mean_absolute_difference_as_percent_of_the_mean_size": 44.1, "mean_absolute_difference_in_changes_between_members_as_percent_of_their_mean_size": 115.8}}}, {"quantity": "the correlation energy U, which is the second electron's level less the first's, in eV", "methods_and_checks": ["Plane-wave PAW DFT in our DFT code, in periodic amorphous cells of about 72 metal atoms that a learned potential quenched and r²SCAN relaxed. r²SCAN found the structures, and the hybrids are single points there. DD-PBE0 has 1/ε∞ of exact exchange, and HISS is a double range-separated hybrid. Each site is an O that was chosen for having the largest share of its cell's highest filled level in r²SCAN. \"HSE06, relaxed\" is no single point, but has each structure converged again in HSE06. At each charge DFT relaxed starting structures about the site. Where a first round of those gave a form of the wanted sort, with an even number of electrons, a learned potential proposed more. The lowest form of that sort was taken, which needn't be the lowest in the cell. Where hops were searched, it then settled, step by step, into any lower minimum that it reaches with its charge kept, either over less than 0.2 eV or, if that minimum is no hop away, by a way no higher than its lowest hop. The film wasn't annealed about it. No atom comes or goes, and charge 0 is the perfect film. At +2 two O are bonded, as a peroxide. The first starts lay within about 3.5 Å of the chosen O, and were followed wherever they relaxed to. At +1 one hole is trapped, within 4.2 Å of the chosen O, and may lie on other atoms. A single hole counts as trapped if two atoms have at least 0.45 of its spin in r²SCAN, by Hirshfeld's moments. r²SCAN tends to spread a hole, and to distort the film too little about it. It may find none where a hybrid would, and the hybrids' single points may bind one too weakly. That, or a missed form, would make the correlation energy U too low. So a hole was also relaxed in HSE06 directly, with the metals pushed back from one O near the defect, and the spin set there. It began from r²SCAN's lowest minimum, or from the form with no hole, and r²SCAN's starts may include its result. In \"HSE06, relaxed\", levels and comparisons between sites take the lower of the two forms, unless that hole went over 4.2 Å away. Where it's over 0.1 eV the lower, those comparisons leave out the other methods' values that involve this charge, as a film's means always do. They leave out those values in every method where HSE06's hole didn't stay at the defect, and r²SCAN's lies over 0.2 eV above one that spread or went elsewhere. A formation energy has the Fermi level at the same method's conduction edge and has Kumagai and Oba's correction for a charge's images. A level (q/q′) is the Fermi level at which those charges' lowest forms tie. Unless they say otherwise, levels are counted from the same method's conduction edge in the perfect cell, with its atoms at rest, so a positive one is in the band. The valence edge is that cell's highest filled level, and a level under it means that the holes would rather be in the band. Two charges' forms may lie at different places, and what is calculated from both then includes the energy of that move. A site that has no such form, as one that traps nothing, has no value. At 30 sites of ten such defects in three compositions, r²SCAN's search was repeated with up to twice the starts and other random shakes. Of their 55 forms, 51 kept their energy within 0.05 eV. The other four differed by 0.3 to 0.5 eV (20 to 35% of r²SCAN's mean gap), two each way, so a search can miss a lower form. In cells four times as large, relaxed again in r²SCAN at the lower cutoff and with no new search, 55 formation energies moved by 0.13 eV, and 39 levels by 0.12 (root mean squares; both about 9% of that gap). Those of charged added O, of two holes and of two trapped electrons moved by up to 0.5. One lone hole spread further there. At the same structures, 16 r²SCAN levels differed in VASP by 0.04 eV, and 47 formation energies by 0.08 (root mean squares; 3 and 6% of that gap). From each method's conduction edge, 27 two-electron levels of added O, and of N, F or Cl in an O's place, lay on average 0.60 eV higher in r²SCAN than in the RPA with G₀W₀'s edge, and 0.42 higher in HSE06 (20 and 14% of G₀W₀'s gap). DD-PBE0's and HISS's differed from the RPA's by 2 and 4% of it (root mean squares). No energy or level of this defect in an amorphous film was compared with a measurement, so those and their trends with composition are unchecked. We found no sound measured energy of a peroxide of In, Ga or Zn. In crystals, the enthalpies of making Li₂O₂, SrO₂ and BaO₂ from their metals' oxides and O₂ were compared with measured ones, at 298 K and with r²SCAN's harmonic modes. HSE06's were too high by 0.29 eV for each added O (a root mean square; 49% of their size), which misses our bar of 0.2 eV, DD-PBE0's by 49%, HISS's by 41% and r²SCAN's by 27%. HSE06's changes between metals were off by 17% of the measured changes, within our bar of 50%. In crystalline β-Ga₂O₃ a spin resonance is put down to a hole that traps itself on one O, though that is disputed. r²SCAN's search found none there, which is a miss. HSE06's direct relaxation was added after that, and so doesn't count, but traps one, with its level 0.14 eV (3% of the gap) over the valence edge. HSE06's gap of amorphous InGaZnO₄ is 21% under measured ones, and DD-PBE0's and HISS's are 8 to 9% over."], "members": [{"member": "cell 1, site 164", "note": "Its charges' forms lie 2.6 Å apart.", "HSE06, relaxed": -1.06}, {"member": "cell 2, site 143", "note": "Its charges' forms lie 2.9 Å apart.", "r²SCAN": -0.33, "HSE06": -1.08, "DD-PBE0": -1.11, "HISS": -1.33, "HSE06, relaxed": -0.94}, {"member": "cell 3, site 148", "r²SCAN": -0.23, "HSE06": -0.82, "DD-PBE0": -0.83, "HISS": -0.78, "HSE06, relaxed": -0.61}, {"member": "cell 4, site 114", "r²SCAN": 0.1, "HSE06": -0.2, "DD-PBE0": -0.18, "HISS": -0.07, "HSE06, relaxed": -0.17}, {"member": "cell 5, site 107", "note": "Its charges' forms lie 2.9 Å apart.", "r²SCAN": -0.45, "HSE06": -1.54, "DD-PBE0": -1.61, "HISS": -1.94, "HSE06, relaxed": -0.91}, {"member": "cell 6, site 152", "r²SCAN": -0.04, "HSE06": -0.61, "DD-PBE0": -0.64, "HISS": -0.79, "HSE06, relaxed": -0.54}, {"member": "cell 7, site 74", "note": "Its defect led to a lower form of the cell. Its charges' forms lie 5.6 Å apart.", "r²SCAN": -0.43, "HSE06": -1.03, "DD-PBE0": -1.06, "HISS": -1.4, "HSE06, relaxed": -1.02}], "agreement": {"margin": 0.05, "all methods": {"on_each_member's_sign": {"agree": 4, "disagree": 1, "too_close_to_tell": 1}, "on_each_pair's_order": {"agree": 11, "disagree": 1, "too_close_to_tell": 3}}, "r²SCAN against HSE06, relaxed": {"on_each_member's_sign": {"agree": 4, "disagree": 1, "too_close_to_tell": 1}, "on_each_pair's_order": {"agree": 13, "disagree": 0, "too_close_to_tell": 2}, "mean_difference": 0.468, "mean_absolute_difference_as_percent_of_the_mean_size": 67.1, "mean_absolute_difference_in_changes_between_members_as_percent_of_their_mean_size": 41.2}, "HSE06 against HSE06, relaxed": {"on_each_member's_sign": {"agree": 6, "disagree": 0}, "on_each_pair's_order": {"agree": 12, "disagree": 1, "too_close_to_tell": 2}, "mean_difference": -0.182, "mean_absolute_difference_as_percent_of_the_mean_size": 26.0, "mean_absolute_difference_in_changes_between_members_as_percent_of_their_mean_size": 64.5}, "DD-PBE0 against HSE06, relaxed": {"on_each_member's_sign": {"agree": 6, "disagree": 0}, "on_each_pair's_order": {"agree": 12, "disagree": 1, "too_close_to_tell": 2}, "mean_difference": -0.207, "mean_absolute_difference_as_percent_of_the_mean_size": 29.6, "mean_absolute_difference_in_changes_between_members_as_percent_of_their_mean_size": 70.6}, "HISS against HSE06, relaxed": {"on_each_member's_sign": {"agree": 6, "disagree": 0}, "on_each_pair's_order": {"agree": 12, "disagree": 1, "too_close_to_tell": 2}, "mean_difference": -0.353, "mean_absolute_difference_as_percent_of_the_mean_size": 55.4, "mean_absolute_difference_in_changes_between_members_as_percent_of_their_mean_size": 112.0}}}, {"quantity": "the formation energy at charge +2, in eV", "methods_and_checks": ["Plane-wave PAW DFT in our DFT code, in periodic amorphous cells of about 72 metal atoms that a learned potential quenched and r²SCAN relaxed. r²SCAN found the structures, and the hybrids are single points there. DD-PBE0 has 1/ε∞ of exact exchange, and HISS is a double range-separated hybrid. Each site is an O that was chosen for having the largest share of its cell's highest filled level in r²SCAN. \"HSE06, relaxed\" is no single point, but has each structure converged again in HSE06. At each charge DFT relaxed starting structures about the site. Where a first round of those gave a form of the wanted sort, with an even number of electrons, a learned potential proposed more. The lowest form of that sort was taken, which needn't be the lowest in the cell. Where hops were searched, it then settled, step by step, into any lower minimum that it reaches with its charge kept, either over less than 0.2 eV or, if that minimum is no hop away, by a way no higher than its lowest hop. The film wasn't annealed about it. No atom comes or goes, and charge 0 is the perfect film. At +2 two O are bonded, as a peroxide. The first starts lay within about 3.5 Å of the chosen O, and were followed wherever they relaxed to. At +1 one hole is trapped, within 4.2 Å of the chosen O, and may lie on other atoms. A single hole counts as trapped if two atoms have at least 0.45 of its spin in r²SCAN, by Hirshfeld's moments. r²SCAN tends to spread a hole, and to distort the film too little about it. It may find none where a hybrid would, and the hybrids' single points may bind one too weakly. That, or a missed form, would make the correlation energy U too low. So a hole was also relaxed in HSE06 directly, with the metals pushed back from one O near the defect, and the spin set there. It began from r²SCAN's lowest minimum, or from the form with no hole, and r²SCAN's starts may include its result. In \"HSE06, relaxed\", levels and comparisons between sites take the lower of the two forms, unless that hole went over 4.2 Å away. Where it's over 0.1 eV the lower, those comparisons leave out the other methods' values that involve this charge, as a film's means always do. They leave out those values in every method where HSE06's hole didn't stay at the defect, and r²SCAN's lies over 0.2 eV above one that spread or went elsewhere. A formation energy has the Fermi level at the same method's conduction edge and has Kumagai and Oba's correction for a charge's images. A level (q/q′) is the Fermi level at which those charges' lowest forms tie. Unless they say otherwise, levels are counted from the same method's conduction edge in the perfect cell, with its atoms at rest, so a positive one is in the band. The valence edge is that cell's highest filled level, and a level under it means that the holes would rather be in the band. Two charges' forms may lie at different places, and what is calculated from both then includes the energy of that move. A site that has no such form, as one that traps nothing, has no value. At 30 sites of ten such defects in three compositions, r²SCAN's search was repeated with up to twice the starts and other random shakes. Of their 55 forms, 51 kept their energy within 0.05 eV. The other four differed by 0.3 to 0.5 eV (20 to 35% of r²SCAN's mean gap), two each way, so a search can miss a lower form. In cells four times as large, relaxed again in r²SCAN at the lower cutoff and with no new search, 55 formation energies moved by 0.13 eV, and 39 levels by 0.12 (root mean squares; both about 9% of that gap). Those of charged added O, of two holes and of two trapped electrons moved by up to 0.5. One lone hole spread further there. At the same structures, 16 r²SCAN levels differed in VASP by 0.04 eV, and 47 formation energies by 0.08 (root mean squares; 3 and 6% of that gap). From each method's conduction edge, 27 two-electron levels of added O, and of N, F or Cl in an O's place, lay on average 0.60 eV higher in r²SCAN than in the RPA with G₀W₀'s edge, and 0.42 higher in HSE06 (20 and 14% of G₀W₀'s gap). DD-PBE0's and HISS's differed from the RPA's by 2 and 4% of it (root mean squares). No energy or level of this defect in an amorphous film was compared with a measurement, so those and their trends with composition are unchecked. We found no sound measured energy of a peroxide of In, Ga or Zn. In crystals, the enthalpies of making Li₂O₂, SrO₂ and BaO₂ from their metals' oxides and O₂ were compared with measured ones, at 298 K and with r²SCAN's harmonic modes. HSE06's were too high by 0.29 eV for each added O (a root mean square; 49% of their size), which misses our bar of 0.2 eV, DD-PBE0's by 49%, HISS's by 41% and r²SCAN's by 27%. HSE06's changes between metals were off by 17% of the measured changes, within our bar of 50%. In crystalline β-Ga₂O₃ a spin resonance is put down to a hole that traps itself on one O, though that is disputed. r²SCAN's search found none there, which is a miss. HSE06's direct relaxation was added after that, and so doesn't count, but traps one, with its level 0.14 eV (3% of the gap) over the valence edge. HSE06's gap of amorphous InGaZnO₄ is 21% under measured ones, and DD-PBE0's and HISS's are 8 to 9% over."], "members": [{"member": "cell 1, site 164", "r²SCAN": 2.09, "HSE06": 2.51, "DD-PBE0": 3.18, "HISS": 3.6, "HSE06, relaxed": 2.59}, {"member": "cell 2, site 143", "r²SCAN": 2.31, "HSE06": 2.63, "DD-PBE0": 3.3, "HISS": 3.57, "HSE06, relaxed": 2.67}, {"member": "cell 3, site 148", "r²SCAN": 2.36, "HSE06": 2.53, "DD-PBE0": 3.19, "HISS": 3.32, "HSE06, relaxed": 2.6}, {"member": "cell 4, site 114", "r²SCAN": 2.37, "HSE06": 2.64, "DD-PBE0": 3.31, "HISS": 3.62, "HSE06, relaxed": 2.7}, {"member": "cell 5, site 107", "r²SCAN": 2.21, "HSE06": 2.43, "DD-PBE0": 3.1, "HISS": 3.29, "HSE06, relaxed": 2.46}, {"member": "cell 6, site 152", "r²SCAN": 2.22, "HSE06": 2.52, "DD-PBE0": 3.19, "HISS": 3.43, "HSE06, relaxed": 2.64}, {"member": "cell 7, site 74", "note": "Its defect led to a lower form of the cell.", "r²SCAN": 1.99, "HSE06": 2.17, "DD-PBE0": 2.83, "HISS": 2.93, "HSE06, relaxed": 2.27}], "agreement": {"margin": 0.05, "all methods": {"on_each_member's_sign": {"agree": 7, "disagree": 0}, "on_each_pair's_order": {"agree": 9, "disagree": 4, "too_close_to_tell": 8}}, "HSE06 against r²SCAN": {"on_each_member's_sign": {"agree": 7, "disagree": 0}, "on_each_pair's_order": {"agree": 13, "disagree": 1, "too_close_to_tell": 7}, "mean_difference": 0.269, "mean_absolute_difference_as_percent_of_the_mean_size": 12.1, "mean_absolute_difference_in_changes_between_members_as_percent_of_their_mean_size": 62.4}, "DD-PBE0 against r²SCAN": {"on_each_member's_sign": {"agree": 7, "disagree": 0}, "on_each_pair's_order": {"agree": 13, "disagree": 1, "too_close_to_tell": 7}, "mean_difference": 0.936, "mean_absolute_difference_as_percent_of_the_mean_size": 42.1, "mean_absolute_difference_in_changes_between_members_as_percent_of_their_mean_size": 65.2}, "HISS against r²SCAN": {"on_each_member's_sign": {"agree": 7, "disagree": 0}, "on_each_pair's_order": {"agree": 10, "disagree": 4, "too_close_to_tell": 7}, "mean_difference": 1.17, "mean_absolute_difference_as_percent_of_the_mean_size": 52.8, "mean_absolute_difference_in_changes_between_members_as_percent_of_their_mean_size": 139.3}, "HSE06, relaxed against r²SCAN": {"on_each_member's_sign": {"agree": 7, "disagree": 0}, "on_each_pair's_order": {"agree": 12, "disagree": 1, "too_close_to_tell": 8}, "mean_difference": 0.34, "mean_absolute_difference_as_percent_of_the_mean_size": 15.3, "mean_absolute_difference_in_changes_between_members_as_percent_of_their_mean_size": 67.4}}}, {"quantity": "the formation energy at charge +1, in eV", "methods_and_checks": ["Plane-wave PAW DFT in our DFT code, in periodic amorphous cells of about 72 metal atoms that a learned potential quenched and r²SCAN relaxed. r²SCAN found the structures, and the hybrids are single points there. DD-PBE0 has 1/ε∞ of exact exchange, and HISS is a double range-separated hybrid. Each site is an O that was chosen for having the largest share of its cell's highest filled level in r²SCAN. \"HSE06, relaxed\" is no single point, but has each structure converged again in HSE06. At each charge DFT relaxed starting structures about the site. Where a first round of those gave a form of the wanted sort, with an even number of electrons, a learned potential proposed more. The lowest form of that sort was taken, which needn't be the lowest in the cell. Where hops were searched, it then settled, step by step, into any lower minimum that it reaches with its charge kept, either over less than 0.2 eV or, if that minimum is no hop away, by a way no higher than its lowest hop. The film wasn't annealed about it. No atom comes or goes, and charge 0 is the perfect film. At +2 two O are bonded, as a peroxide. The first starts lay within about 3.5 Å of the chosen O, and were followed wherever they relaxed to. At +1 one hole is trapped, within 4.2 Å of the chosen O, and may lie on other atoms. A single hole counts as trapped if two atoms have at least 0.45 of its spin in r²SCAN, by Hirshfeld's moments. r²SCAN tends to spread a hole, and to distort the film too little about it. It may find none where a hybrid would, and the hybrids' single points may bind one too weakly. That, or a missed form, would make the correlation energy U too low. So a hole was also relaxed in HSE06 directly, with the metals pushed back from one O near the defect, and the spin set there. It began from r²SCAN's lowest minimum, or from the form with no hole, and r²SCAN's starts may include its result. In \"HSE06, relaxed\", levels and comparisons between sites take the lower of the two forms, unless that hole went over 4.2 Å away. Where it's over 0.1 eV the lower, those comparisons leave out the other methods' values that involve this charge, as a film's means always do. They leave out those values in every method where HSE06's hole didn't stay at the defect, and r²SCAN's lies over 0.2 eV above one that spread or went elsewhere. A formation energy has the Fermi level at the same method's conduction edge and has Kumagai and Oba's correction for a charge's images. A level (q/q′) is the Fermi level at which those charges' lowest forms tie. Unless they say otherwise, levels are counted from the same method's conduction edge in the perfect cell, with its atoms at rest, so a positive one is in the band. The valence edge is that cell's highest filled level, and a level under it means that the holes would rather be in the band. Two charges' forms may lie at different places, and what is calculated from both then includes the energy of that move. A site that has no such form, as one that traps nothing, has no value. At 30 sites of ten such defects in three compositions, r²SCAN's search was repeated with up to twice the starts and other random shakes. Of their 55 forms, 51 kept their energy within 0.05 eV. The other four differed by 0.3 to 0.5 eV (20 to 35% of r²SCAN's mean gap), two each way, so a search can miss a lower form. In cells four times as large, relaxed again in r²SCAN at the lower cutoff and with no new search, 55 formation energies moved by 0.13 eV, and 39 levels by 0.12 (root mean squares; both about 9% of that gap). Those of charged added O, of two holes and of two trapped electrons moved by up to 0.5. One lone hole spread further there. At the same structures, 16 r²SCAN levels differed in VASP by 0.04 eV, and 47 formation energies by 0.08 (root mean squares; 3 and 6% of that gap). From each method's conduction edge, 27 two-electron levels of added O, and of N, F or Cl in an O's place, lay on average 0.60 eV higher in r²SCAN than in the RPA with G₀W₀'s edge, and 0.42 higher in HSE06 (20 and 14% of G₀W₀'s gap). DD-PBE0's and HISS's differed from the RPA's by 2 and 4% of it (root mean squares). No energy or level of this defect in an amorphous film was compared with a measurement, so those and their trends with composition are unchecked. We found no sound measured energy of a peroxide of In, Ga or Zn. In crystals, the enthalpies of making Li₂O₂, SrO₂ and BaO₂ from their metals' oxides and O₂ were compared with measured ones, at 298 K and with r²SCAN's harmonic modes. HSE06's were too high by 0.29 eV for each added O (a root mean square; 49% of their size), which misses our bar of 0.2 eV, DD-PBE0's by 49%, HISS's by 41% and r²SCAN's by 27%. HSE06's changes between metals were off by 17% of the measured changes, within our bar of 50%. In crystalline β-Ga₂O₃ a spin resonance is put down to a hole that traps itself on one O, though that is disputed. r²SCAN's search found none there, which is a miss. HSE06's direct relaxation was added after that, and so doesn't count, but traps one, with its level 0.14 eV (3% of the gap) over the valence edge. HSE06's gap of amorphous InGaZnO₄ is 21% under measured ones, and DD-PBE0's and HISS's are 8 to 9% over."], "members": [{"member": "cell 1, site 164", "HSE06, relaxed": 1.83}, {"member": "cell 2, site 143", "r²SCAN": 1.32, "HSE06": 1.85, "DD-PBE0": 2.21, "HISS": 2.45, "HSE06, relaxed": 1.81}, {"member": "cell 3, site 148", "r²SCAN": 1.29, "HSE06": 1.68, "DD-PBE0": 2.01, "HISS": 2.05, "HSE06, relaxed": 1.6}, {"member": "cell 4, site 114", "r²SCAN": 1.14, "HSE06": 1.42, "DD-PBE0": 1.75, "HISS": 1.84, "HSE06, relaxed": 1.44}, {"member": "cell 5, site 107", "r²SCAN": 1.33, "HSE06": 1.99, "DD-PBE0": 2.35, "HISS": 2.62, "HSE06, relaxed": 1.69}, {"member": "cell 6, site 152", "r²SCAN": 1.13, "HSE06": 1.57, "DD-PBE0": 1.92, "HISS": 2.11, "HSE06, relaxed": 1.59}, {"member": "cell 7, site 74", "note": "Its defect led to a lower form of the cell.", "r²SCAN": 1.21, "HSE06": 1.6, "DD-PBE0": 1.94, "HISS": 2.17, "HSE06, relaxed": 1.65}], "agreement": {"margin": 0.05, "all methods": {"on_each_member's_sign": {"agree": 6, "disagree": 0}, "on_each_pair's_order": {"agree": 7, "disagree": 3, "too_close_to_tell": 5}}, "r²SCAN against HSE06, relaxed": {"on_each_member's_sign": {"agree": 6, "disagree": 0}, "on_each_pair's_order": {"agree": 8, "disagree": 0, "too_close_to_tell": 7}, "mean_difference": -0.393, "mean_absolute_difference_as_percent_of_the_mean_size": 24.1, "mean_absolute_difference_in_changes_between_members_as_percent_of_their_mean_size": 67.3}, "HSE06 against HSE06, relaxed": {"on_each_member's_sign": {"agree": 6, "disagree": 0}, "on_each_pair's_order": {"agree": 10, "disagree": 1, "too_close_to_tell": 4}, "mean_difference": 0.055, "mean_absolute_difference_as_percent_of_the_mean_size": 5.2, "mean_absolute_difference_in_changes_between_members_as_percent_of_their_mean_size": 95.9}, "DD-PBE0 against HSE06, relaxed": {"on_each_member's_sign": {"agree": 6, "disagree": 0}, "on_each_pair's_order": {"agree": 10, "disagree": 1, "too_close_to_tell": 4}, "mean_difference": 0.4, "mean_absolute_difference_as_percent_of_the_mean_size": 24.5, "mean_absolute_difference_in_changes_between_members_as_percent_of_their_mean_size": 100.9}, "HISS against HSE06, relaxed": {"on_each_member's_sign": {"agree": 6, "disagree": 0}, "on_each_pair's_order": {"agree": 11, "disagree": 1, "too_close_to_tell": 3}, "mean_difference": 0.577, "mean_absolute_difference_as_percent_of_the_mean_size": 35.4, "mean_absolute_difference_in_changes_between_members_as_percent_of_their_mean_size": 146.4}}}]}